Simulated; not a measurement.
{"formula": "Y8ZnAl2", "space_group": "C2/m", "property": "plasma frequency and Fermi velocity", "method": {"name": "r²SCAN", "program": "The DFT code and BoltzTraP2 26.3.1", "known_error": "In our tests on 28 metals, its plasma frequencies missed the measured ones by 13% in the median and were mostly too high, most of all in the magnets Fe and FeSn, at 1.7 and 2.6 times the measured."}, "notes": ["BoltzTraP2 interpolated the bands from 494 irreducible k-points. The sums over the Fermi surface are at 300 K, without spin–orbit coupling. The plasma frequency is Drude's, unscreened. All electrons are taken to have one mean free path λ, which isn't calculated. Correlations that make electrons heavier are left out.", "These are the figures of the magnetic order that is given, and can change much with that order."], "caution": "The crystal's structure or ground state is in some doubt; see the notes after the results.", "values": {"plasma_frequency_eV": 1.61, "rms_fermi_velocity_1e5_m_per_s": 1.92, "resistivity_times_mean_free_path_1e-16_ohm_m2": 41.3, "lowest_plasma_frequency_eV": 1.42, "highest_plasma_frequency_eV": 1.7, "resistivity_times_mean_free_path_along_best_axis_1e-16_ohm_m2": 36.0, "resistivity_times_mean_free_path_along_worst_axis_1e-16_ohm_m2": 49.7, "spin_polarisation_of_current_percent": -16}, "structure": {"cell": {"a": 18.628, "b": 5.073, "c": 6.745, "beta": 104.91}, "sites": [["Y", "4i", 0.0928, 0, 0.4612], ["Y", "4i", 0.1561, 0, 0.9729], ["Y", "4i", 0.2924, 0, 0.6944], ["Y", "4i", 0.4778, 0, 0.22], ["Zn", "2a", 0, 0, 0], ["Al", "4i", 0.3154, 0, 0.2586]], "relaxed_in": "r²SCAN", "starting_structure": "a calculated one from the Alexandria database"}, "ground_state": {"method": "r²SCAN", "program": "dft", "energy_above_hull_meV_per_atom": 51, "magnetic_order": "ferromagnetic", "kind_of_order_is_decided_in_this_method": false}, "notes_on_the_results": {"notes": ["The plasma frequency is 1.70 eV at 12° from the normal to the bc plane, 1.68 at 12° from c and 1.42 along b, with a root mean square of 1.61.", "The resistivity times λ is 36.0 × 10⁻¹⁶ Ω m² at 23° from the normal to the ab plane, 40.4 at 5° from [10−1] and 49.7 along b, with a harmonic mean of 41.3.", "The mean plasma frequency is 1.04 eV for the majority spin and 1.23 eV for the minority spin, which add in squares. In these sums the two spins have 0.37 and 0.38 states per eV and atom, with root-mean-square velocities of 1.77 and 2.05 × 10⁵ m/s. With one relaxation time, the current's spin polarisation is 16%, in favour of the minority spin.", "The remaining notes are on the crystal's structure and ground state.", "The magnetic order is undecided, since the lowest states are too close to rank with confidence. DFT often gives a metal weak moments that the real one lacks, so this one's may not be real."]}, "run_times": {"this_property": ["r²SCAN single point with band energies, 5 runs (11 atoms, 336 k-points, spin-polarised): from 53 s (bands at 69 k-points) to 78 s (bands at 494 k-points) on 16 vCPUs (AMD EPYC), summing to 5.6 min.", "BoltzTraP2, band interpolation and Boltzmann transport, 3 runs (11 atoms): from 3 s (14 bands, 69 irreducible k-points) to 4 s (14 bands, 494 irreducible k-points) on 4 vCPUs (AMD EPYC), summing to 10 s.", "Together these used 90 vCPU-minutes."]}}